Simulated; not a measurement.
{"formula": "LiY5S6", "space_group": "C2/m", "property": "band gap", "method": {"name": "HSE06, without phonons or spin–orbit coupling", "program": "dft", "known_error": "In our tests HSE06 closed several narrow gaps, of up to 0.3 eV, and an optical one of 0.75 eV. A zero can also be false where the real crystal has a lower symmetry."}, "notes": ["The calculation keeps the crystal's symmetry, so it could miss a gap that needs orbitals or charges to order, or atoms to pair."], "values": {"band_gap_eV": 0.0}, "structure": {"cell": {"a": 6.727, "b": 11.67, "c": 6.732, "beta": 109.55}, "sites": [["Li", "2a", 0, 0, 0], ["Y", "2d", 0, 0.5, 0.5], ["Y", "4g", 0, 0.3343, 0], ["Y", "4h", 0, 0.1652, 0.5], ["S", "4i", 0.2441, 0, 0.7567], ["S", "8j", 0.2455, 0.1635, 0.2469]], "relaxed_in": "r²SCAN", "starting_structure": "a calculated one from the Alexandria database"}, "ground_state": {"method": "r²SCAN", "program": "dft", "energy_above_hull_meV_per_atom": 3, "band_gap_eV": 0.0, "magnetic_order": "none"}, "run_times": {"this_property": ["HSE06 single point with band energies (12 atoms, 4×4×4 k-mesh, bands at 8 k-points): 28 s on 16 vCPUs (Intel Xeon)."]}}